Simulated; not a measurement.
{"material": "LaSi on BP(001)", "family": "semiconductors under one contact", "design": {"semiconductor": "BP", "face": "(001)", "contact": "LaSi"}, "name": "LaSi on BP(001)", "semiconductor": "BP", "semiconductor_face": "(001)", "contact": "LaSi", "contact_structure": "FeB type", "contact_space_group": "Pnma", "spin": "none, so any magnetic order is left out", "terminating_element": null, "segregated_element": null, "method": "Periodic cells of alternating semiconductor and contact, each with two interfaces and its own orientation of the contact, which takes the strain. The learned potential PET-MAD chose each cell's endings and arrangement. Our DFT code then relaxed all but the semiconductor's middle in r²SCAN (PAW, 480 eV). A barrier joins r²SCAN's Fermi level to the bulk's HSE06 band edges through the electrostatic potential in that middle, with spin–orbit coupling in the valence edge. It and the interface energy are means of the cell's two interfaces. The interface energy is against the bulk semiconductor and the strained contact, whose strain energy is the learned potential's, at the chemical potentials given, which are in the middle of any range that is left free, and against the pure element for any added atoms. That with no reservoir has each cell at the potentials that favour it least, of those that the two crystals allow. A relaxation has settled once its forces are under 0.12 eV/Å and the next step promises under 0.03 eV, or once they are under 0.35 eV/Å and two steps have gained under 0.03 eV.", "check_against_measurements": {"summary": "The calculated electron barriers were compared with 84 published values, for cleanly laid metals and a few silicides on 16 semiconductors, and their difference between two semiconductors under one contact was 0.42 eV off (root mean square), or 0.38 eV without two partly finished cases. Diamond, SiC, GaN and ZnO were then set aside, as their barriers had been 0.6 to 1.2 eV off in separate checks of changing the contact, and on the other eleven it was 0.30 eV off, against 0.58 eV for predicting none, with barriers that were 0.16 eV too low on average, and nearly 0.4 eV on ZnS, ZnTe and CdTe. The difference between two contacts on one III–V crystal was worse than predicting none, and so was that between two nitrides or other such compounds on Si or Ge. On Ge, counting a later comparison, six of the seven contacts that were calculated under 0.35 eV measure 0.49 to 0.60. The ordered alloys, InAs, GaSb, AlSb, AlP, BP, BAs, BeTe, CdSe, the polar faces of CdS, compound contacts on any of these but Si and Ge, hole barriers, interface energies and the effect of changing the face are unchecked.", "properties": {"electron barrier": {"bar": "missed, with an error in a change of 0.42 eV, against a bar of 0.40 and 1.50 for predicting no change, once two partly finished cases are counted", "least_change_taken_as_resolved": "0.45 eV"}}, "failed": {"a barrier's change between two contacts on one III–V crystal": "an error in a change of 0.22 eV, against a bar of 0.40 and 0.17 for predicting no change", "a barrier's change between two nitrides or other such compounds on Si or Ge": "an error in a change of 0.36 eV, against a bar of 0.40 and 0.26 for predicting no change"}}, "notes": ["with one cell, the barrier is that of the arrangement found, and another search could give a different one", "every interface is clean and at 0 K; the search lets the outer 3 to 4 Å of each crystal mix, which for a reactive metal can take up most or all of the contact, as that may be only 11 Å thick", "the search is short and can miss the lowest arrangement, and the barriers have no image lowering or band bending", "the k-mesh is shifted to leave out the zone's centre, so states at a band's very edge aren't sampled; a negative barrier means that the Fermi level lies in the band, and its size is rough", "VASP supplied the band edges' small steps from the k-mesh to the true extrema, and the spin–orbit shift"], "caution": "Some of these results are doubtful; see the notes after them.", "electron_barrier_eV": 0.93, "hole_barrier_eV": 1.01, "hse06_band_gap_eV": 1.95, "interface_energy_J_per_m2": 0.36, "interface_energy_with_no_reservoir_J_per_m2": 1.24, "values_are": "means over the cells", "cells_without_a_result": 0, "barrier_standard_error_eV": 0.14, "barrier_standard_error_is": "from the 0.14 eV by which such a contact's cells usually scatter", "chemical_potentials_against_the_elements_eV": {"B": -0.48, "P": -0.48, "La": -0.8, "Si": -0.8}, "cells": [{"contact_face": "(100)", "contact_strains_percent": [3.3, -4.8], "area_angstrom2": 71.9, "formula": "B63La29P71Si24", "electron_barrier_eV": 0.93, "hole_barrier_eV": 1.01, "interface_energy_J_per_m2": 0.36, "rough_electron_barriers_at_the_semiconductors_upper_and_lower_faces_from_the_field_in_its_middle_eV": [1.0, 0.87], "k_mesh": [4, 4, 1], "largest_force_eV_per_angstrom": 0.071, "relaxation_settled": true, "thickest_mixed_layer_angstrom": 0.0, "contact_atoms": 53, "contact_atoms_over_3.6_angstrom_from_the_semiconductors": 41, "structure_from_the_learned_potential": {"lattice_angstrom": [[3.205, 6.409, 0.0], [-9.614, 3.205, 0.0], [2.741, 1.642, 41.806]], "species": ["Si", "Si", "Si", "Si", "Si", "Si", "La", "La", "La", "La", "La", "P", "P", "P", "P", "P", "P", "P", "P", "B", "B", "B", "B", "B", "B", "B", "P", "P", "P", "P", "P", "P", "P", "B", "B", "B", "B", "B", "B", "B", "P", "P", "P", "P", "P", "P", "P", "B", "B", "B", "B", "B", "B", "B", "P", "P", "P", "P", "P", "P", "P", "B", "B", "B", "B", "B", "B", "B", "P", "P", "P", "P", "P", "P", "P", "B", "B", "B", "B", "B", "B", "B", "P", "P", "P", "P", "P", "P", "P", "B", "B", "B", "B", "B", "B", "B", "P", "P", "P", "P", "P", "P", "P", "B", "B", "B", "B", "B", "B", "B", "P", "P", "P", "P", "P", "P", "P", "B", "B", "B", "B", "B", "B", "B", "P", "P", "P", "P", "P", "P", "P", "B", "B", "B", "B", "B", "B", "B", "P", "P", "P", "P", "P", "P", "P", "La", "La", "La", "La", "La", "La", "Si", "Si", "Si", "Si", "Si", "Si", "La", "La", "La", "La", "La", "La", "Si", "Si", "Si", "Si", "Si", "Si", "La", "La", "La", "La", "La", "La", "Si", "Si", "Si", "Si", "Si", "Si", "La", "La", "La", "La", "La", "La"], "cartesian_positions_angstrom": [[-6.252, 2.548, -14.889], [-0.89, 5.654, -14.83], [1.215, 2.422, -14.81], [-3.09, 6.588, -14.504], [-8.551, 3.286, -14.399], [-1.106, 3.316, -14.301], [1.664, 4.85, -13.049], [-3.96, 1.63, -12.958], [-6.362, 4.517, -12.48], [-2.751, 4.99, -12.007], [-0.121, 1.647, -11.925], [-4.878, 7.983, -11.714], [-4.828, 6.303, -10.261], [1.604, 3.595, -10.251], [-7.989, 3.221, -10.231], [1.561, 6.05, -10.232], [-4.768, 2.835, -10.218], [-1.543, 6.882, -10.187], [-1.638, 3.178, -10.168], [-3.205, 6.445, -9.111], [-6.416, 9.589, -9.103], [-6.412, 6.441, -9.1], [-6.394, 3.158, -9.093], [0.002, 3.233, -9.089], [0.01, 6.429, -9.05], [-3.206, 3.173, -9.031], [-6.412, 4.804, -7.991], [0.015, 1.604, -7.973], [-3.21, 4.818, -7.965], [-0.049, 4.821, -7.929], [-6.384, 8.014, -7.924], [-3.228, 8.004, -7.913], [-3.153, 1.594, -7.89], [-4.812, 4.824, -6.83], [-8.005, 4.792, -6.829], [1.595, 4.814, -6.819], [-1.596, 7.998, -6.802], [-1.626, 4.805, -6.794], [-1.566, 1.609, -6.787], [-4.808, 8.014, -6.774], [-1.598, 3.207, -5.66], [-1.609, 6.405, -5.661], [-8.013, 6.406, -5.686], [1.614, 6.407, -5.666], [-4.804, 3.209, -5.683], [-4.815, 6.406, -5.664], [-8.006, 3.21, -5.663], [0.006, 0.0, -4.529], [0.004, 3.207, -4.535], [-6.403, 3.208, -4.535], [-6.416, 6.408, -4.536], [0.003, 6.409, -4.535], [-3.205, 3.204, -4.536], [-3.21, 6.407, -4.53], [0.0, 1.602, -3.399], [0.0, 4.807, -3.399], [-6.409, 4.807, -3.399], [-6.409, 8.012, -3.399], [-3.205, 1.602, -3.399], [-3.205, 4.807, -3.399], [-3.205, 8.012, -3.399], [-4.807, 8.012, -2.266], [-8.012, 4.807, -2.266], [-4.807, 1.602, -2.266], [-4.807, 4.807, -2.266], [1.602, 4.807, -2.266], [-1.602, 1.602, -2.266], [-1.602, 4.807, -2.266], [-8.012, 3.205, -1.133], [-8.012, 6.409, -1.133], [-4.807, 3.205, -1.133], [-4.807, 6.409, -1.133], [1.602, 6.409, -1.133], [-1.602, 3.205, -1.133], [-1.602, 6.409, -1.133], [-3.205, 6.409, 0.0], [-6.409, 3.205, 0.0], [0.0, 6.409, 0.0], [-3.205, 3.205, 0.0], [-6.409, 6.409, 0.0], [-9.614, 3.205, 0.0], [0.0, 3.205, 0.0], [-3.205, 8.012, 1.133], [-6.409, 4.807, 1.133], [-3.205, 1.602, 1.133], [-3.205, 4.807, 1.133], [-6.409, 8.012, 1.133], [0.0, 1.602, 1.133], [0.0, 4.807, 1.133], [-1.602, 4.807, 2.266], [-4.807, 1.602, 2.266], [1.602, 4.807, 2.266], [-1.602, 1.602, 2.266], [-4.807, 4.807, 2.266], [-4.807, 8.012, 2.266], [-8.012, 4.807, 2.266], [-1.602, 6.409, 3.399], [-4.807, 3.205, 3.399], [1.602, 6.409, 3.399], [-1.602, 3.205, 3.399], [-4.807, 6.409, 3.399], [-8.012, 3.205, 3.399], [1.602, 3.205, 3.399], [-0.001, 3.202, 4.519], [-0.0, 6.419, 4.527], [-6.404, 6.397, 4.538], [-9.611, 3.186, 4.528], [-3.211, 3.22, 4.539], [-3.21, 6.42, 4.54], [-6.405, 3.198, 4.548], [-0.007, 4.809, 5.644], [-3.221, 1.615, 5.668], [-6.396, 7.991, 5.677], [0.009, 1.59, 5.635], [-3.217, 4.832, 5.678], [-3.208, 8.008, 5.7], [-6.402, 4.798, 5.686], [-1.588, 1.619, 6.746], [1.591, 4.763, 6.767], [-1.602, 4.852, 6.785], [-8.025, 4.768, 6.792], [-4.805, 4.827, 6.849], [-1.608, 8.016, 6.848], [-4.806, 8.0, 6.86], [1.591, 6.396, 7.816], [-1.586, 3.248, 7.854], [-8.025, 6.34, 7.914], [-4.81, 3.22, 7.974], [-8.021, 3.205, 7.992], [-1.589, 6.41, 8.01], [-4.81, 6.419, 8.037], [-3.144, 3.184, 9.008], [3.108, 6.38, 9.028], [-0.022, 3.212, 9.031], [0.088, 6.403, 9.051], [-6.477, 6.386, 9.117], [-6.406, 3.275, 9.159], [-3.184, 6.405, 9.196], [-0.471, 1.584, 10.06], [-2.834, 1.604, 10.172], [-6.887, 7.994, 10.184], [-3.04, 4.67, 10.207], [0.429, 4.813, 10.189], [-3.115, 8.108, 10.276], [-6.438, 4.876, 10.4], [-8.428, 3.287, 11.906], [-1.178, 3.332, 12.142], [-3.523, 6.326, 12.278], [-4.902, 3.146, 12.59], [-7.09, 6.547, 12.974], [0.432, 6.488, 12.998], [0.106, 1.696, 14.375], [-4.239, 8.19, 14.456], [-1.999, 4.987, 14.509], [-7.19, 4.115, 14.835], [-1.908, 7.382, 14.852], [0.24, 4.092, 14.896], [-2.486, 2.44, 16.053], [-4.618, 5.627, 16.072], [-6.761, 8.852, 16.079], [-8.302, 5.66, 17.3], [-0.833, 5.683, 17.323], [-6.2, 2.462, 17.343], [-1.412, 0.886, 18.515], [-3.549, 4.084, 18.513], [-5.688, 7.292, 18.516], [1.677, 4.935, 19.098], [-3.659, 1.738, 19.103], [-5.795, 4.94, 19.097], [-1.02, 3.361, 20.301], [-3.164, 6.565, 20.302], [-8.506, 3.362, 20.302], [-6.902, 6.572, 21.531], [0.586, 6.568, 21.532], [-4.766, 3.365, 21.53], [0.082, 1.733, 22.736], [-2.048, 4.944, 22.724], [-4.193, 8.152, 22.733], [0.198, 4.097, 23.328], [-1.943, 7.291, 23.297], [-7.288, 4.091, 23.32], [-2.415, 2.48, 24.494], [-4.606, 5.667, 24.459], [-6.699, 8.87, 24.546], [-8.339, 5.659, 25.775], [-0.898, 5.684, 25.783], [-6.182, 2.402, 25.728]]}, "structure_relaxed_in_r2scan": {"lattice_angstrom": [[3.205, 6.409, 0.0], [-9.614, 3.205, 0.0], [2.761, 1.639, 41.98]], "species": ["Si", "Si", "Si", "Si", "Si", "Si", "La", "La", "La", "La", "La", "P", "P", "P", "P", "P", "P", "P", "P", "B", "B", "B", "B", "B", "B", "B", "P", "P", "P", "P", "P", "P", "P", "B", "B", "B", "B", "B", "B", "B", "P", "P", "P", "P", "P", "P", "P", "B", "B", "B", "B", "B", "B", "B", "P", "P", "P", "P", "P", "P", "P", "B", "B", "B", "B", "B", "B", "B", "P", "P", "P", "P", "P", "P", "P", "B", "B", "B", "B", "B", "B", "B", "P", "P", "P", "P", "P", "P", "P", "B", "B", "B", "B", "B", "B", "B", "P", "P", "P", "P", "P", "P", "P", "B", "B", "B", "B", "B", "B", "B", "P", "P", "P", "P", "P", "P", "P", "B", "B", "B", "B", "B", "B", "B", "P", "P", "P", "P", "P", "P", "P", "B", "B", "B", "B", "B", "B", "B", "P", "P", "P", "P", "P", "P", "P", "La", "La", "La", "La", "La", "La", "Si", "Si", "Si", "Si", "Si", "Si", "La", "La", "La", "La", "La", "La", "Si", "Si", "Si", "Si", "Si", "Si", "La", "La", "La", "La", "La", "La", "Si", "Si", "Si", "Si", "Si", "Si", "La", "La", "La", "La", "La", "La"], "cartesian_positions_angstrom": [[-6.271, 2.527, -14.979], [-0.913, 5.655, -14.897], [1.192, 2.424, -14.855], [-3.128, 6.579, -14.533], [-8.571, 3.283, -14.412], [-1.106, 3.315, -14.312], [1.69, 4.867, -13.059], [-4.093, 1.638, -12.958], [-6.336, 4.494, -12.602], [-2.744, 4.977, -12.07], [-0.097, 1.646, -11.931], [-4.852, 7.984, -11.69], [-4.826, 6.3, -10.252], [1.607, 3.62, -10.205], [-7.984, 3.225, -10.227], [1.578, 6.034, -10.192], [-4.782, 2.826, -10.184], [-1.557, 6.856, -10.157], [-1.627, 3.215, -10.172], [-3.211, 6.445, -9.099], [-6.399, 9.585, -9.088], [-6.405, 6.442, -9.093], [-6.4, 3.16, -9.084], [0.001, 3.238, -9.081], [0.01, 6.421, -9.054], [-3.203, 3.171, -9.043], [-6.414, 4.807, -7.981], [0.015, 1.604, -7.964], [-3.214, 4.816, -7.961], [-0.049, 4.822, -7.918], [-6.378, 8.012, -7.911], [-3.234, 8.004, -7.906], [-3.154, 1.592, -7.895], [-4.814, 4.823, -6.824], [-8.005, 4.793, -6.822], [1.595, 4.815, -6.814], [-1.597, 7.998, -6.802], [-1.629, 4.805, -6.79], [-1.569, 1.608, -6.786], [-4.807, 8.013, -6.761], [-1.599, 3.206, -5.659], [-1.611, 6.407, -5.659], [-8.013, 6.406, -5.684], [1.613, 6.41, -5.664], [-4.807, 3.209, -5.682], [-4.814, 6.402, -5.658], [-8.009, 3.212, -5.658], [0.003, 0.0, -4.527], [0.004, 3.207, -4.535], [-6.405, 3.208, -4.534], [-6.415, 6.408, -4.534], [0.001, 6.409, -4.534], [-3.207, 3.204, -4.536], [-3.21, 6.407, -4.527], [0.0, 1.602, -3.399], [0.0, 4.807, -3.399], [-6.409, 4.807, -3.399], [-6.409, 8.012, -3.399], [-3.205, 1.602, -3.399], [-3.205, 4.807, -3.399], [-3.205, 8.012, -3.399], [-4.807, 8.012, -2.266], [-8.012, 4.807, -2.266], [-4.807, 1.602, -2.266], [-4.807, 4.807, -2.266], [1.602, 4.807, -2.266], [-1.602, 1.602, -2.266], [-1.602, 4.807, -2.266], [-8.012, 3.205, -1.133], [-8.012, 6.409, -1.133], [-4.807, 3.205, -1.133], [-4.807, 6.409, -1.133], [1.602, 6.409, -1.133], [-1.602, 3.205, -1.133], [-1.602, 6.409, -1.133], [-3.205, 6.409, 0.0], [-6.409, 3.205, 0.0], [0.0, 6.409, 0.0], [-3.205, 3.205, 0.0], [-6.409, 6.409, 0.0], [-9.614, 3.205, 0.0], [0.0, 3.205, 0.0], [-3.205, 8.012, 1.133], [-6.409, 4.807, 1.133], [-3.205, 1.602, 1.133], [-3.205, 4.807, 1.133], [-6.409, 8.012, 1.133], [0.0, 1.602, 1.133], [0.0, 4.807, 1.133], [-1.602, 4.807, 2.266], [-4.807, 1.602, 2.266], [1.602, 4.807, 2.266], [-1.602, 1.602, 2.266], [-4.807, 4.807, 2.266], [-4.807, 8.012, 2.266], [-8.012, 4.807, 2.266], [-1.602, 6.409, 3.399], [-4.807, 3.205, 3.399], [1.602, 6.409, 3.399], [-1.602, 3.205, 3.399], [-4.807, 6.409, 3.399], [-8.012, 3.205, 3.399], [1.602, 3.205, 3.399], [-0.001, 3.206, 4.516], [-0.001, 6.417, 4.525], [-6.404, 6.398, 4.535], [-9.611, 3.189, 4.524], [-3.211, 3.218, 4.536], [-3.21, 6.418, 4.536], [-6.405, 3.198, 4.544], [-0.006, 4.81, 5.642], [-3.216, 1.614, 5.66], [-6.399, 7.993, 5.669], [0.006, 1.594, 5.628], [-3.213, 4.83, 5.674], [-3.207, 8.006, 5.694], [-6.403, 4.797, 5.68], [-1.588, 1.619, 6.736], [1.592, 4.768, 6.762], [-1.6, 4.85, 6.781], [-8.028, 4.771, 6.781], [-4.805, 4.822, 6.836], [-1.603, 8.017, 6.834], [-4.809, 7.999, 6.844], [1.595, 6.401, 7.808], [-1.588, 3.242, 7.849], [-8.029, 6.345, 7.906], [-4.805, 3.217, 7.965], [-8.022, 3.204, 7.968], [-1.586, 6.415, 7.996], [-4.814, 6.415, 8.019], [-3.147, 3.185, 9.005], [3.116, 6.385, 9.007], [-0.027, 3.214, 9.021], [0.095, 6.409, 9.034], [-6.475, 6.38, 9.105], [-6.408, 3.269, 9.135], [-3.188, 6.404, 9.177], [-0.435, 1.584, 10.051], [-2.831, 1.606, 10.141], [-6.872, 8.0, 10.144], [-3.034, 4.68, 10.2], [0.41, 4.816, 10.15], [-3.147, 8.099, 10.253], [-6.469, 4.866, 10.358], [-8.435, 3.252, 11.93], [-1.159, 3.336, 12.136], [-3.472, 6.333, 12.288], [-4.942, 3.14, 12.665], [-7.136, 6.498, 12.898], [0.364, 6.497, 12.942], [0.106, 1.692, 14.371], [-4.188, 8.2, 14.459], [-2.003, 4.979, 14.511], [-7.19, 4.133, 14.853], [-1.886, 7.363, 14.902], [0.232, 4.081, 14.917], [-2.498, 2.42, 16.044], [-4.62, 5.626, 16.086], [-6.771, 8.811, 16.051], [-8.328, 5.636, 17.335], [-0.843, 5.648, 17.372], [-6.209, 2.453, 17.37], [-1.381, 0.896, 18.533], [-3.512, 4.102, 18.549], [-5.657, 7.319, 18.552], [1.693, 4.946, 19.134], [-3.641, 1.75, 19.136], [-5.773, 4.96, 19.129], [-1.001, 3.38, 20.382], [-3.134, 6.6, 20.365], [-8.468, 3.398, 20.371], [-6.875, 6.592, 21.6], [0.62, 6.59, 21.592], [-4.74, 3.403, 21.594], [0.102, 1.742, 22.832], [-2.048, 4.962, 22.822], [-4.183, 8.16, 22.824], [0.215, 4.106, 23.429], [-1.916, 7.31, 23.393], [-7.254, 4.102, 23.432], [-2.44, 2.457, 24.579], [-4.623, 5.643, 24.566], [-6.713, 8.845, 24.648], [-8.373, 5.635, 25.927], [-0.904, 5.664, 25.916], [-6.219, 2.352, 25.865]]}}], "notes_on_the_results": {"notes": ["in cell 1 the two interfaces together are rich in the semiconductor's anions, as the search could choose among a face's endings and add atoms; a real contact with fewer to draw on could have another barrier", "the search could add or remove atoms at the chemical potentials given, as if from a reservoir, and the interface energy includes what that gained; had the two crystals been their only source, with pure elements left over, the same cells would give 1.24 J/m², or less if those elements reacted in turn"]}, "run_times": ["structure search with the learned potential PET-MAD (187 atoms): 1,056 s on 16 vCPUs (AMD EPYC).", "r²SCAN relaxation in our DFT code (187 atoms): 187 s on 16 vCPUs (Intel Xeon).", "r²SCAN single point in our DFT code (187 atoms): 1,438 s on 16 vCPUs (Intel Xeon)."]}